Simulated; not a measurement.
{"formula": "Ba3Te2S", "space_group": "Immm", "property": "electronic permittivity and Born charges", "method": {"name": "HSE06 perturbation theory, with the ions held, on the structure from r²SCAN+rVV10", "program": "dft", "known_error": "In our tests of HSE06 on 19 crystals without moments, the electronic permittivity was typically 2% from the measured one, and at worst 35% too low."}, "notes": ["The indices and the reflectance, at normal incidence, hold well below the gap and above the vibrations, and the polarisability is by Clausius and Mossotti's relation. A single permittivity is a mean over directions, and the single index and the reflectance follow from the mean electronic permittivity. The principal indices are listed lowest first, and the birefringence is their spread.", "Tensors have x along a and y in the plane of a and b, and a Born tensor is that of the atom at its site's listed position, with a row for each direction of the field. An element's sites are numbered in the structure's order.", "The structure's stability wasn't tested in HSE06.", "The values leave out spin–orbit coupling.", "The remaining notes are on the crystal's structure and ground state.", "The gap in r²SCAN+rVV10 is typically 20 to 30% too narrow, by our tests.", "With spin–orbit coupling a gap in r²SCAN+rVV10 is usually too narrow, so it needn't be nearer the real one than the gap without."], "caution": "Some of these results are doubtful; see the notes after them.", "values": {"electronic_permittivity": 4.99, "refractive_index": 2.23, "principal_refractive_indices": [2.232, 2.234, 2.236], "birefringence": 0.005, "reflectance_below_the_gap": 0.146, "electronic_polarisability_Å3_per_formula_unit": 32.3, "electronic_permittivity_tensor": [[5.0, 0, 0], [0, 4.98, 0], [0, 0, 4.99]], "born_charges_e": [{"site": "Ba1", "mean": 2.51, "tensor": [[2.56, 0, 0], [0, 2.31, 0], [0, 0, 2.67]]}, {"site": "Ba2", "mean": 2.55, "tensor": [[2.53, 0, 0], [0, 2.59, 0], [0, 0, 2.52]]}, {"site": "Te", "mean": -2.44, "tensor": [[-2.4, 0, 0], [0, -2.46, 0], [0, 0, -2.47]]}, {"site": "S", "mean": -2.73, "tensor": [[-2.82, 0, 0], [0, -2.58, 0], [0, 0, -2.77]]}]}, "structure": {"cell": {"a": 4.781, "b": 6.851, "c": 14.483}, "sites": [["Ba", "2a", 0, 0, 0], ["Ba", "4i", 0, 0, 0.3485], ["Te", "4j", 0.5, 0, 0.1707], ["S", "2d", 0.5, 0, 0.5]], "relaxed_in": "r²SCAN+rVV10", "starting_structure": "a calculated one from the Alexandria database"}, "ground_state": {"method": "r²SCAN+rVV10", "program": "dft", "energy_above_hull_meV_per_atom": 40, "magnetic_order": "none"}, "notes_on_the_results": {"notes": ["Those differ slightly, which adds to the error of any difference between the runs, and can by itself fail a check.", "The field's k-mesh was a little too coarse. So HSE06's response is corrected by two thirds of the change that r²SCAN shows from that mesh to a converged one, since HSE06's electronic permittivity changed by about that share in our tests. Uncorrected, the mean electronic permittivity is 4.89.", "The remaining notes are on the crystal's structure and ground state.", "Another structure of this formula, one from OQMD in space group P-3m1, lies 12 meV per atom below the crystal."]}, "run_times": {"this_property": ["HSE06 single point (6 atoms, 24 k-points): 6 s on 16 vCPUs (Intel Xeon).", "HSE06 DFPT permittivity and Born charges with their ground state (6 atoms, 24 k-points): 14 min on 16 vCPUs (Intel Xeon).", "r²SCAN DFPT permittivity and Born charges with their ground state (6 atoms, 24 k-points): 1.7 min on 4 vCPUs (Intel Xeon).", "r²SCAN DFPT permittivity and Born charges with their ground state (6 atoms, 64 k-points, further k-points of its own for the field's response): 51 s on 16 vCPUs (Intel Xeon).", "Together these used 4.1 vCPU-hours."]}}